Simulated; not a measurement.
{"formula": "Pd3Pt2Au", "space_group": "P4/mmm", "property": "Mössbauer parameters", "of": {"nucleus": "197Au"}, "method": {"name": "r²SCAN", "program": "dft", "known_error": "Those of linear gold(I) were 11 to 38% too small, and those of square-planar gold(III) up to 1.9 mm/s off, most of all where the measured one is near zero. These runs use the DFT code's usual PAW data, as the ground state did."}, "notes": ["The hyperfine field rests on the calculated magnetic order, leaves out its orbital and dipolar parts, which can be as large, and isn't given as a value. It has hardly been tested at this nucleus, and may be several times off.", "Spin–orbit coupling is left out, which can move the gradients at and beside Pt and Au. In our tests it moved some heavy elements' by next to nothing, and Bi's in Bi₂Se₃ by over half.", "The gradients are those of the magnetic state, whose order, uneven filling of the orbitals or slight distortion can give a site a gradient or an asymmetry that the structure's symmetry forbids."], "caution": "The crystal's structure or ground state is in some doubt; see the notes after the results.", "structure": {"cell": {"a": 2.793, "c": 11.875}, "sites": [["Pd", "1a", 0, 0, 0], ["Pd", "2g", 0, 0, 0.3269], ["Pt", "2h", 0.5, 0.5, 0.1629], ["Au", "1d", 0.5, 0.5, 0.5]], "relaxed_in": "r²SCAN", "starting_structure": "a calculated one from the Alexandria database"}, "values": {"sites": {"Au": {"isomer_shift_mm_per_s": null, "quadrupole_splitting_mm_per_s": 0.17, "Vzz_1e21_V_per_m2": 1.65, "asymmetry": 0, "Vzz_axis": "along c", "contact_hyperfine_field_T": null}}}, "ground_state": {"method": "r²SCAN", "program": "dft", "energy_above_hull_meV_per_atom": 18, "magnetic_order": "ferromagnetic", "kind_of_order_is_decided_in_this_method": false}, "notes_on_the_results": {"notes": ["The parameters are for atoms at rest. Velocities are for the γ ray of 77.3 keV. The splitting has the sign of eQVzz, for the ground level's tabulated quadrupole moment Q of +547 mb (Stone, IAEA, INDC(NDS)-0833, 2021).", "At Au the isomer shift comes out as +0.36 mm/s.", "At Au the calculation gives a contact hyperfine field of −13.1 T, counted as positive along the crystal's net spin moment.", "By Löwdin's projections in the DFT code, Au's d orbitals hold 9.73 electrons, and dxy + dx²−y² − (dxz + dyz)/2 − dz² is 0.00, with z along the axis of Vzz. These counts move charge from anions to cations, so they compare only between sites with like neighbours, and to about 0.03 electron. A positive imbalance makes Vzz more positive, but uneven p orbitals, which aren't counted, often outweigh it.", "The isomer shift is against a source in Pt, from the density at the nucleus by a straight line that is fitted to the measured shifts of 12 sites. It misses those by nearly a fifth of their range, so the shift isn't given as a value.", "The remaining notes are on the crystal's structure and ground state.", "The magnetic order is undecided, since the lowest states are too close to rank with confidence. DFT often gives a metal weak moments that the real one lacks, so this one's may not be real.", "The moments vanish in a run with spin–orbit coupling, so the magnetic order that is given may exist only without it."]}, "run_times": {"this_property": ["r²SCAN single point with electric field gradients (6 atoms, 4,410 k-points, spin-polarised): 90 s on 16 vCPUs (Intel Xeon).", "r²SCAN single point with electric field gradients on a coarser k-mesh as a check (6 atoms, 2,048 k-points, spin-polarised): 65 s on 4 vCPUs (Intel Xeon).", "r²SCAN single point (6 atoms, 1,296 k-points, spin-polarised): 1.7 min on 4 vCPUs (AMD EPYC).", "Together these used 35 vCPU-minutes."]}}